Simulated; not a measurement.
{"kind": "a ferroelectric domain wall's energy and its barrier to moving", "material": "InN", "phase": "wurtzite (P6₃mc), whose non-polar parent has flat hexagonal layers. That phase is assumed, and needn't be the stable one, nor switch in practice", "condition": "a bulk crystal strained across its polar axis, by +2% in both directions, with c relaxed, as in a film", "wall": "180° wall on (21-30), an IDB* with a kink every 2½ cells, whose step moves those kinks", "method": "Plane-wave PAW DFT at 0 K, with no applied field and no zero-point energy, in our DFT code, whose builds are named with the runs below. The main method is r²SCAN+rVV10, on whose forces the structures were relaxed. The periodic cell has 108 sites and two walls, and is 32 Å long. Its first two vectors are the single domain's, and its third was free, under that domain's own stress, so that the energies are enthalpies. The two domains were joined at a plane and relaxed, from 3 starts. The learned potential PET-MAD then relaxed 15 shaken or shifted copies of one wall, and found no other low form that passed our tests. The step is a climbing elastic band of 7 images, on which one wall moves by 1.18 Å to its next like place, everywhere at once. PET-MAD relaxed 4 starting paths, and DFT 1 of them, with steps that the potential proposed. All that was done again in r²SCAN and PBEsol, each from its own relaxed crystal. The values in LDA and HSE06 are single points on the main method's structures, stretched to each one's own lattice, which tend to agree better than separate relaxations would. Our DFT code's energies are on a 3×2×1 k-mesh through Γ, where the relaxations had it shifted, at a cutoff of 540 eV (510 in HSE06). Its search for lower electronic states was on for each of those points. They began as closed shells, and all of the main method's were also tested with spin. A real wall moves far more easily, by small nuclei and with the help of heat.", "numerical_checks": "In a few early wurtzites and PbTiO₃, VASP's wall energies and barriers on the same structures lay within 3% of these. In 19 walls a search three times as wide changed no energy by over 0.1%, and lowered no barrier by over 3.4 mJ/m² (7%). In short cells of 17 wurtzites and PbTiO₃ the RPA's wall energies lay 3 to 14% over r²SCAN's, and its barriers within 9%. In AgI, CuI and CuBr its energies were 25 to 290% higher, and its barriers up to 41%. In nine fluorites its energies lay within 3%, but for the Pbca wall's, which were about 10 mJ/m² (35 to 71%) lower, and its barriers were up to 54% higher. In longer cells GaN's values moved by under 1%, and the energy and barrier of PbTiO₃'s 90° wall by 1.5 and 11%.", "series": ["The 180° wall on (21-30), an IDB* with a kink every 2½ cells, whose step moves those kinks, in bulk InN that is strained across its polar axis, changing the biaxial strain"], "lab_check": "No measured barrier or binding energy was found, nor any directly measured wall energy, so those are unchecked. The main method met five of six marks on walls' structure and gap, which were set beforehand. At GaN's (10-10) wall one domain's Ga layers lie 7.5 pm along c from the other's N layers, against a measured 8 ± 1 (7% less), and the wall expands by 4.7 pm, against 0 ± 4, which is the miss (1.7% of the planes' spacing; Labat et al., doi:10.1021/acsnano.5b03857). That plane is lower than (11-20), as is seen. The gap there is unchanged within 0.4%, where luminescence suggests a fall of 0.55% (arXiv:1607.04036). That met its mark only barely, so small changes of a gap shouldn't be trusted. In GaN with 31% Sc, the steps between facing columns are 2% larger for the metals, and 15% smaller for N, than those imaged in a film that its authors modelled at that share (arXiv:2312.08645).", "doubts": ["Some of these results are doubtful; see the notes after them."], "wall_energy_mJ_per_m2": {"r²SCAN+rVV10": 226.1, "r²SCAN": 209.4, "PBEsol": 205.6, "LDA": 226.1, "HSE06": 203.9}, "barrier_to_one_step_mJ_per_m2": {"r²SCAN+rVV10": 105.2, "r²SCAN": 106.0, "PBEsol": 104.2, "LDA": 110.7, "HSE06": 109.9}, "agreement": "The methods agree on the sign of the wall's energy, and span 10% of the largest value. The methods agree on the sign of the barrier, and span 6% of the largest value.", "frame": "The wall lies in the xy plane, with the domain A above it and B below, and a step moves it upwards, so that B grows. From the non-polar parent, A's cations are shifted against its anions towards +x, and B's towards −x, and at a 90° wall both towards +z as well. A row is a line of atoms along x.", "in_r²SCAN+rVV10": {"single_domain": {"lattice_Å": {"a": 3.608, "c": 5.608}, "tensile_stress_GPa": {"a": 4.9, "c": 0.0}}, "expansion_across_the_wall_pm": 7, "offset_of_A's_cation_lattice_from_B's_along_x_and_y_pm": [63, 0], "rows_across_the_wall": {"columns": "element, height above the wall (Å), shift along x (Å) from the middle of its three anions in the basal plane and the two along c", "rows": ["In -7.5 -0.629", "In -6.7 -0.630", "In -6.3 -0.630", "In -5.5 -0.629", "In -5.1 -0.632", "In -4.3 -0.631", "In -3.9 -0.633", "In -3.1 -0.627", "In -2.8 -0.629", "In -2.0 -0.624", "In -1.6 -0.476", "In -0.8 -0.471", "In -0.4 -0.473", "In 0.4 0.472", "In 0.8 0.471", "In 1.6 0.476", "In 2.0 0.624", "In 2.8 0.629", "In 3.1 0.627", "In 3.9 0.633", "In 4.3 0.631", "In 5.1 0.632", "In 5.5 0.628", "In 6.3 0.630", "In 6.7 0.629", "In 7.5 0.629", "In 7.9 0.630"]}, "bonds_and_charges": {"about": "An ion's neighbours are the counter-ions within 1.27 times the mean of its three shortest bonds.", "in_a_domain": {"In": {"ions_by_number_of_neighbours": {"4": 2}, "shortest_mean_longest_bond_Å": [2.174, 2.176, 2.176], "least_and_most_Bader_charge": [1.55, 1.55]}, "N": {"least_and_most_Bader_charge": [-1.55, -1.55]}}, "within_2.9_Å_of_the_wall": {"In": {"ions_by_number_of_neighbours": {"4": 10}, "shortest_mean_longest_bond_Å": [2.147, 2.175, 2.216], "least_and_most_Bader_charge": [1.55, 1.56]}, "N": {"least_and_most_Bader_charge": [-1.56, -1.55]}}, "the_same_at_the_top_of_the_step": {"In": {"ions_by_number_of_neighbours": {"4": 10}, "shortest_mean_longest_bond_Å": [2.131, 2.184, 2.675], "least_and_most_Bader_charge": [1.53, 1.56]}, "N": {"least_and_most_Bader_charge": [-1.57, -1.54]}}}, "step": {"wall's_area_in_the_cell_Å2": 53.5, "images'_energies_meV": [0, 178, 350, 299, 350, 223, 50, 0, 0], "share_of_the_step's_dipole_by_formal_charges": [0.0, 0.15, 0.33, 0.51, 0.67, 0.82, 0.93, 1.0, 1.0], "furthest_move": "N, by 0.61 Å", "order": "The cell's 2 moving rows go one after another."}}, "in_r²SCAN": {"lattice_Å": {"a": 3.618, "c": 5.629}, "tensile_stress_GPa": {"a": 4.9, "c": 0.0}}, "in_PBEsol": {"lattice_Å": {"a": 3.608, "c": 5.62}, "tensile_stress_GPa": {"a": 4.7, "c": 0.0}}, "band_edges": {"about": "On the k-mesh, with the potentials lined up in the middles of the domains.", "r²SCAN+rVV10": {"gap_of_a_single_domain_eV": 0.118, "gap_of_the_cell_with_walls_eV": 0.014, "shifts_of_its_valence_and_conduction_edges_eV": [0.08, -0.02]}, "HSE06": {"gap_of_a_single_domain_eV": 0.626, "gap_of_the_cell_with_walls_eV": 0.645, "shifts_of_its_valence_and_conduction_edges_eV": [0.0, 0.02]}}, "structure_in_r²SCAN+rVV10": {"about": "The atoms within 5.5 Å of the plane where the domains were joined, in Å.", "cell": [[5.608, 0.0, 0.0], [0.0, 9.547, 0.0], [-0.001, 3.409, 32.028]], "atoms": ["In 2.485 2.045 -5.155", "N 0.312 2.046 -5.151", "In -0.318 6.139 -4.365", "N 3.116 6.134 -4.365", "In 2.484 8.178 -3.974", "N 0.312 8.182 -3.968", "In -0.317 2.727 -3.179", "N 3.119 2.732 -3.188", "In 2.486 4.772 -2.785", "N 0.314 4.771 -2.792", "In -0.315 8.870 -1.993", "N 3.122 8.862 -2.004", "In 2.513 1.355 -1.635", "N 0.296 1.358 -1.625", "In -0.289 5.481 -0.837", "N 3.103 5.465 -0.834", "In 2.515 7.492 -0.440", "N 0.299 7.506 -0.433", "In 0.287 2.054 0.443", "N 2.502 2.040 0.436", "In 3.091 4.065 0.839", "N -0.301 4.081 0.836", "In 0.289 8.192 1.638", "N 2.505 8.188 1.628", "In 3.117 0.677 1.996", "N -0.320 0.684 2.007", "In 0.316 4.774 2.787", "N 2.487 4.776 2.794", "In 3.118 6.820 3.181", "N -0.317 6.815 3.190", "In 0.318 1.368 3.976", "N 2.490 1.365 3.970", "In 3.120 3.408 4.367", "N -0.314 3.412 4.367", "In 0.317 7.501 5.158", "N 2.490 7.500 5.154"]}, "notes_on_the_results": {"doubts": ["In r²SCAN+rVV10 the filled and empty levels of one structure lie only 0.01 eV apart, so its charges may not be where they are named.", "In LDA the filled and empty levels of one structure lie only 0.03 eV apart, so its charges may not be where they are named.", "In r²SCAN the filled and empty levels of one structure lie only 0.01 eV apart, so its charges may not be where they are named.", "In PBEsol the filled and empty levels of one structure lie only 0.04 eV apart, so its charges may not be where they are named."]}, "run_times": ["r²SCAN+rVV10 relaxation of the unit cell in our DFT code, with starts or steps proposed by the learned potential PET-MAD, and its Berry phases, 2 runs (4 atoms): 31 to 42 s each on 8 vCPUs (AMD EPYC).", "r²SCAN+rVV10 relaxations and elastic bands of a clean wall in our DFT code, with starts or steps proposed by the learned potential PET-MAD (108 atoms): 925 s on 16 vCPUs (AMD EPYC).", "r²SCAN+rVV10 single points in our DFT code, with a search for lower electronic states (108 atoms): 566 s on 16 vCPUs (AMD EPYC).", "LDA relaxation of the unit cell in our DFT code, with starts or steps proposed by the learned potential PET-MAD (4 atoms): 38 s on 8 vCPUs (AMD EPYC).", "LDA relaxation of the unit cell in our DFT code, with starts or steps proposed by the learned potential PET-MAD, and its Berry phases (4 atoms): 46 s on 8 vCPUs (AMD EPYC).", "LDA single points in our DFT code, with a search for lower electronic states (108 atoms): 122 s on 16 vCPUs (AMD EPYC).", "HSE06 relaxation of the unit cell in our DFT code, with starts or steps proposed by the learned potential PET-MAD, 2 runs (4 atoms): 29 to 42 s each on 8 vCPUs (AMD EPYC).", "HSE06 single points in our DFT code, with a search for lower electronic states (108 atoms): 41 s on one H200.", "r²SCAN relaxation of the unit cell in our DFT code, with starts or steps proposed by the learned potential PET-MAD, and its Berry phases, 2 runs (4 atoms): 30 to 48 s each on 8 vCPUs (AMD EPYC).", "r²SCAN relaxations and elastic bands of a clean wall in our DFT code, with starts or steps proposed by the learned potential PET-MAD (108 atoms): 676 s on 16 vCPUs (AMD EPYC).", "r²SCAN single points in our DFT code, with a search for lower electronic states (108 atoms): 130 s on 16 vCPUs (Intel Xeon).", "PBEsol relaxation of the unit cell in our DFT code, with starts or steps proposed by the learned potential PET-MAD (4 atoms): 35 s on 8 vCPUs (AMD EPYC).", "PBEsol relaxation of the unit cell in our DFT code, with starts or steps proposed by the learned potential PET-MAD, and its Berry phases (4 atoms): 49 s on 8 vCPUs (AMD EPYC).", "PBEsol relaxations and elastic bands of a clean wall in our DFT code, with starts or steps proposed by the learned potential PET-MAD (108 atoms): 1,219 s on 16 vCPUs (AMD EPYC).", "PBEsol single points in our DFT code, with a search for lower electronic states (108 atoms): 61 s on 16 vCPUs (AMD EPYC)."]}